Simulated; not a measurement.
{"formula": "Zn6GaAl12", "space_group": "R-3", "property": "orbital make-up of the electronic states", "method": {"name": "r²SCAN, with Löwdin's projections of the states", "program": "our DFT code", "known_error": "In our tests on 61 crystals, our DFT code and VASP agreed within 0.05 eV on a centre and 1 point on a share nine times in ten, but another choice of orbitals often changes a share by 10 to 60% of itself, and typically moves a centre by 0.1 eV, or by 0.3 for an early metal's d and 0.7 for a metal's p."}, "notes": ["Our DFT code projects the states on free atoms' orbitals, made orthogonal by Löwdin's method, and our own script averages over energy, so counts and shares are approximate.", "A shell's centre is the mean energy of the middle 80% of its filled states, over all its element's atoms, and its marks are the means around their 10% and 90% points. Its count includes its share of the bonds, so a formally empty shell has one too.", "In our tests against measurement (in arXiv:1505.05245 and arXiv:2007.11150), r²SCAN put the d states of Zn and Cd 1.6 to 3.2 eV too high.", "Energies are from the Fermi level, and states are counted down to −17 eV. A shell may have gaps between its marks, so its centre is a mean and needn't be a level. Weight in a distant band can pull a mark far out, and the centre too.", "Densities of states are of both spins, and are converged to about 5%, except beside narrow peaks and in dips. Those at the Fermi level are averaged over about 0.1 eV, so beside a steep edge they take in its tail."], "caution": "Some of these results are doubtful; see the notes after them.", "values": {"filled_shells": {"Zn 3d": {"electrons_per_atom": 9.9, "centre_eV": -7.97, "lower_mark_eV": -8.3, "upper_mark_eV": -7.5}, "Ga 4s": {"electrons_per_atom": 1.2, "centre_eV": -5.82, "lower_mark_eV": -10.8, "upper_mark_eV": -1.0}, "Ga 4p": {"electrons_per_atom": 2.1, "centre_eV": -4.75, "lower_mark_eV": -9.4, "upper_mark_eV": -0.9}, "Al 3p": {"electrons_per_atom": 2.4, "centre_eV": -4.54, "lower_mark_eV": -9.1, "upper_mark_eV": -0.9}}, "states_at_the_fermi_level_per_eV_per_atom": 0.33, "mean_states_per_eV_per_atom_in_ranges_from_the_fermi_level": {"−1.5 to 0 eV": 0.31, "−0.3 to 0 eV": 0.33, "0 to 0.3 eV": 0.35, "0 to 1.5 eV": 0.35}, "shares_at_the_fermi_level_percent": {"Al 3p": 51, "Ga 4p": 4, "Ga 4s": 2, "Zn 3d": 2, "the rest": 42}, "states_at_the_fermi_level_per_eV_per_atom_of_its_element": {"Zn 3d": 0.016, "Ga 4s": 0.11, "Ga 4p": 0.23, "Al 3p": 0.27}}, "structure": {"cell": {"a": 12.291, "c": 6.811}, "sites": [["Zn", "18f", 0.0341, 0.2796, 0.3305], ["Ga", "3a", 0, 0, 0], ["Al", "18f", 0.0152, 0.1406, 0.6651], ["Al", "18f", 0.0672, 0.5618, 0.6684]], "relaxed_in": "r²SCAN", "starting_structure": "a calculated one from the Alexandria database"}, "ground_state": {"method": "r²SCAN", "program": "our DFT code", "energy_above_hull_meV_per_atom": 49, "magnetic_order": "none"}, "notes_on_the_results": {"notes": ["Within 1.5 eV of the Fermi level the density of states, per eV and atom and averaged over about 0.1 eV, is highest (0.39) at +1.30 eV. Within 1.5 eV of the Fermi level it is lowest (0.29) at −1.10 eV.", "The rest of the states lies in shells that aren't named, such as most elements' outer s, or in no orbital, as between the atoms. At the Fermi level it is so large that the named shells are a poor description. Most metals' empty p shells aren't projected on, so their neighbours' counts and shares take in part of that weight."]}, "run_times": {"this_property": ["Our DFT code, r²SCAN single point with density of states (19 atoms, 6×6×6 k-mesh, 12×12×12 k-mesh for the density of states): 39 s on 16 vCPUs (AMD EPYC)."]}}